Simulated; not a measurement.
{"fragment": "CCHCC", "formula": "C4H", "face": "Ru(10-15)", "about": "Part of a network of reactions for the thermal atomic layer deposition of Ru on itself. The slab was cut from the crystal at rev-vdW-DF2's lattice (a = 2.711, c = 4.276 Å), and is 7.2 Å thick, with its lowest 50% of atoms held. It has narrow (0001) terraces, between steps of both close-packed sorts. In rev-vdW-DF2's tests of this slab with Cl, CO and an adatom, a finer k-mesh than the energies' moved an energy of adsorption by up to 0.01 eV (0.6%), a wider cell (where the site was the same) by 0.01 eV (0.6%), and more held layers by 0.13 eV (7.0%), where the percentages are of those energies' mean size.", "method": "Plane-wave PAW DFT. rev-vdW-DF2 made the structures and vibrations, from starts that learned potentials proposed, and r²SCAN+rVV10, optB88-vdW and RPBE are single points on those structures. optB88-vdW is close kin to rev-vdW-DF2, so their agreement shows little, and RPBE has no dispersion, so it binds large fragments too weakly. A star marks what is adsorbed. Each fragment is alone in its cell on a clean face, where a film that grows is crowded and rough. Energies are electronic, with no zero-point energy unless they say so. The slab is Ru80, with its lowest 40 atoms held, in a cell of 1.35 nm² by 22.5 Å, with a dipole correction. Its k-mesh is 2×2 shifted for structures and 3×3 for energies, which are extrapolated from a Gaussian smearing of 0.2 eV. Each energy had a search for lower electronic states. rev-vdW-DF2's also tested for a magnet, and the other methods have spin only where it found one. Free molecules and solids were relaxed in rev-vdW-DF2 too, in cells and meshes of their own, and each method has one cutoff for them and the slab. Atoms count as bonded within 1.22 times the sum of their covalent radii plus 0.1 Å, and hollows of different stacking aren't told apart. Wavenumbers are with the slab held still, so by the reduced mass the stretch of a bond to one of its atoms is too low, by up to about half where that atom is much the lighter.", "search": "The learned potential PET-MAD relaxed 112 starts, which were made by docking it at random sites. It then tried 64 changes to the lowest. Another learned potential relaxed 144 more starts. DFT relaxed 5 of the proposed structures.", "known_errors": ["Against 9 binding energies of H, O and small molecules on Ru, Rh and Ir, derived from measurements, the mean absolute error was 0.33 eV (29% of the mean size) in rev-vdW-DF2, 0.49 (43%) in r²SCAN+rVV10, 0.33 (29%) in optB88-vdW and 0.29 (25%) in RPBE. In rev-vdW-DF2, all of them were too strong. RPBE's error is mostly that of NH₃ and two alkanes, which it binds too weakly or not at all. In rev-vdW-DF2, 7 differences between them of over 0.2 eV (0.61 on average) were 25% off, and 100% had the right sign. So rev-vdW-DF2 missed our pass mark (0.2 eV and 25%, with differences under 50% off and 85% right in sign). Trends between faces are barely tested. No measured case had a halogen, a precursor or a large ligand, or was on Mo or a compound.", "A random 75 early fragments were searched again, about three times as hard and from another seed. In rev-vdW-DF2 that found a state over 0.1 eV lower (3% of a mean formation energy) in 6 of them, by at most 0.8 eV. The larger ones among them had had about 50 to 65 starts on PET-MAD, where later ones have 112."], "first_starts_that_became_something_else_on_PET-MAD": {"cyclo[C(C)CCH]*": 4}, "formation_energy_eV": {"reaction": "4 CH4(g) → CCHCC* + 7.5 H2(g)", "rev-vdW-DF2": 4.18, "r²SCAN+rVV10": 4.63, "optB88-vdW": 4.4, "RPBE": 5.62, "range": "1.44 eV, 31% of their mean size (0.45 eV without RPBE)", "signs": "agree"}, "in_rev-vdW-DF2": {"bonded": "C to 4 Ru; C to 2 Ru; C to 1 Ru; C to 3 Ru", "bonds_to_the_slab_Å": {"C1–Ru(s)": [1.98, 2.09, 2.43, 2.5], "C2–Ru(s)": [2.11, 2.26], "C3–Ru(s)": [2.24], "C5–Ru(s)": [1.99, 2.02, 2.14]}, "own_bonds_Å": {"C1–C2": 1.38, "C2–C3": 1.42, "C3–H4": 1.1, "C3–C5": 1.43}, "bader_charge_e": -1.19, "bader_charges_e": {"C1": -0.47, "C2": -0.28, "C3": -0.04, "H4": 0.07, "C5": -0.48}, "work_function_eV": {"clean": 4.87, "with_it": 4.82}, "d_band_centre_of_the_bonded_atoms_when_clean_eV": -1.45, "largest_move_of_a_slab_atom_Å": 0.13, "wavenumbers_cm-1": "154 247 301 339 369 403 476 488 661 799 968 1122 1246 1435 3029", "poses_and_their_eV_above_it_on_the_structures_mesh": [["C to 3 Ru (×2); C to 2 Ru; C to 1 Ru", -0.01], ["C to 4 Ru; C to 2 Ru; C to 1 Ru; C to 3 Ru", 0.0], ["C to 3 Ru (×2); C to 2 Ru; C to 1 Ru", 0.1], ["C to 4 Ru (×2); C to 2 Ru; C to 1 Ru", 0.24], ["C to 3 Ru (×2); C to 1 Ru", 0.38]], "structure_Å": "C1 0.00 0.00 0.40; C2 -1.17 -0.73 0.47; C3 -2.29 -1.00 1.30; H4 -2.46 -0.44 2.23; C5 -3.24 -1.93 0.76; Ru(s) -0.97 1.17 -1.50; Ru(s) -0.72 -1.57 -1.42; Ru(s) 1.30 1.39 -0.12; Ru(s) 1.59 -1.27 -0.11; Ru(s) -3.07 -0.38 -0.70; Ru(s) -2.71 -3.22 -0.71; Ru(s) -5.08 -2.03 0.02"}, "run_times": ["a search for a fragment's poses with the learned potential PET-MAD (85 atoms): 436 s on 16 vCPUs (Intel Xeon).", "relaxations with a learned potential, and not DFT (85 atoms): 23 s on one shared H100.", "rev-vdW-DF2 relaxation of a slab, 6 runs (80 to 85 atoms): 45 to 234 s each on 16 vCPUs (AMD EPYC, Intel Xeon).", "rev-vdW-DF2 single point on a slab, with a search for lower electronic states, 4 runs (80 to 85 atoms): 29 to 571 s each on 16 vCPUs (AMD EPYC).", "r²SCAN+rVV10 single point on a slab, with a search for lower electronic states, 2 runs (80 to 85 atoms): 156 to 194 s each on 16 vCPUs (AMD EPYC).", "optB88-vdW single point on a slab, with a search for lower electronic states, 2 runs (80 to 85 atoms): 54 to 235 s each on 16 vCPUs (AMD EPYC, Intel Xeon).", "RPBE single point on a slab, with a search for lower electronic states, 2 runs (80 to 85 atoms): 37 to 52 s each on 16 vCPUs (AMD EPYC).", "rev-vdW-DF2 force constants of an adsorbate by finite differences in the DFT code (85 atoms): 1,267 s on 16 vCPUs (Intel Xeon)."]}